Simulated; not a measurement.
{"formula": "AlN", "space_group": "P6_3mc", "property": "a dopant's or impurity's charge states, levels and formation energy", "of": {"defect": "Sr on Al's site"}, "series": ["Guests on Al's site in AlN (P6_3mc)", "Sr on Al's site in different crystals"], "results": {"r²SCAN": {"method": {"name": "r²SCAN supercell at one k-point, searched from several starting structures in PBEsol, corrected for its size, and set against HSE06's band edges, with the energies of the states that are stable or nearly so from a larger supercell of 156 atoms", "program": "VASP 6.6.1 for the supercells and the alignment of the band edges, and our DFT code for the host's permittivities, gap in HSE06 and competing phases, with our own scripts for the search, the relaxations and the size correction", "known_error": "As it's run here, 23 levels of single acceptors were 0.20 eV from measured ones on average, or 48% of their mean depth, and mostly too deep. It gave no value for 1 more, which may be the harder ones. The tests of the method as it's run here weren't blind: the calculation, and our rules for which values count, were refined after results on those cases had been seen, though nothing was fitted to them. With earlier builds and no larger supercell, a blind test missed our pass mark on 15 acceptors, whose depths were 0.20 eV from measured ones on average (75% of the mean depth), and mostly too large. Localised holes have come out as much as 0.8 eV too deep, which for Zn in Ga₂O₃ was 108% of the measured depth. Formation energies were checked only for 8 interstitial 3d metals in Si, and were 0.43 eV (16%) from measured ones on average, and mostly too low.", "formation_energies": "They are VASP's, all lowered by 0.03 eV, which is our DFT code's difference from it on single points at a charge of −1, each with its own elements. That is because VASP's PAW files here are lighter."}, "values": {"host_band_gap_in_HSE06_eV": 5.6, "stable_charges": [0, -1], "further_charges_may_be_stable": true, "transition_levels": [{"charges": "0/-1", "rests_on": "the carrier's orbital in the distorted cell without it, which avoids self-interaction", "above_valence_band_eV": 1.68, "below_conduction_band_eV": 3.92, "kind": "hole localised at the defect"}], "formation_energy_with_fermi_level_at_valence_band_top_eV": {"0": 4.46, "-1": 6.14}, "formation_energy_with_fermi_level_in_mid_gap_eV": 3.34, "growth_for_these_energies": {"favours_the_defect": "most", "chemical_potentials_from_elements_at_0_K_eV": {"Sr": -0.75, "Al": -2.23}, "in_equilibrium_with": ["N₂ gas at 1000 K and 1 bar", "solid Sr₃Al₃N₅ from the Materials Project"]}, "unpaired_electrons": {"0": 1, "-1": 0}, "capture_of_a_carrier": {"charge_before": 0, "captures": "electron", "zero_phonon_line_eV": 3.92, "relaxation_energy_eV": 0.76, "mean_phonon_energy_meV": 73, "huang_rhys_factor": 10.4, "classical_barrier_to_nonradiative_capture_eV": 3.26, "emission_peak_if_radiative_eV": 3.15, "emission_width_at_300_K_eV": 0.59}}, "bader_charges": {"method": "Bader's partition of r²SCAN's density in our DFT code, on VASP's structures and spins, in units of e. They are usually much smaller than formal charges.", "by_the_cell's_charge": {"−1": {"guest": 1.38, "atom_that_it_replaces": 2.5, "nearest_neighbours": [{"element": "N", "count": 4, "mean_charge": -2.41, "in_the_perfect_crystal": -2.5}]}}}, "second_code": {"method": "Our DFT code repeated the stable states in r²SCAN as single points on VASP's structures and spins, with its own PAW files and its own energies of the elements. It then searched each for a lower electronic state, with the spin free and the atoms held. The structures, the band edges, any change in a larger supercell and any hydrogen-like estimate are taken from the first calculation, so those aren't checked. For a localised carrier only the closed shell at its structure was repeated, since its energy is taken from that.", "levels_above_valence_band": {"(0/−1)": {"VASP_eV": 1.68, "dft_eV": 1.66, "difference_as_percent_of_the_gap": -0.4}}, "formation_energy_from_the_elements_in_mid_gap": {"VASP_eV": 4.86, "dft_eV": 4.82, "difference_as_percent": -0.7}, "search_by_charge": {"−1": "It found no state more than 0.05 eV lower."}}}, "HSE06": {"method": {"name": "HSE06 supercell at one k-point, with the atoms relaxed from where r²SCAN left them after a search in PBEsol, and corrected for its size, with r²SCAN's changes of energy in a larger supercell of 156 atoms", "program": "Our DFT code, after the semilocal runs in VASP 6.6.1, with our own scripts for the search, the relaxations and the size correction", "known_error": "As it's run here, 22 levels of single acceptors were 0.12 eV from measured ones on average, or 29% of their mean depth. It gave no value for 2 more, which may be the harder ones. The tests of the method as it's run here weren't blind: the calculation, and our rules for which values count, were refined after results on those cases had been seen, though nothing was fitted to them. It usually binds a localised hole less deeply than the study in r²SCAN does."}, "values": {"host_band_gap_eV": 5.6, "stable_charges": [2, 1, 0, -1], "further_charges_may_be_stable": true, "transition_levels": [{"charges": "+2/+1", "above_valence_band_eV": 0.13, "below_conduction_band_eV": 5.47}, {"charges": "+1/0", "above_valence_band_eV": 0.68, "below_conduction_band_eV": 4.92}, {"charges": "0/-1", "above_valence_band_eV": 1.29, "below_conduction_band_eV": 4.3}], "capture_of_a_carrier": {"charge_before": 0, "captures": "electron", "zero_phonon_line_eV": 4.3, "relaxation_energy_eV": 0.82, "mean_phonon_energy_meV": 74, "huang_rhys_factor": 11.0, "classical_barrier_to_nonradiative_capture_eV": 3.69, "emission_peak_if_radiative_eV": 3.48, "emission_width_at_300_K_eV": 0.62}}}, "DD-RSH-CAM": {"method": {"name": "DD-RSH-CAM supercell at one k-point, with the atoms relaxed from where r²SCAN left them after a search in PBEsol, and corrected for its size, with r²SCAN's changes of energy in a larger supercell of 156 atoms", "program": "Our DFT code, after the semilocal runs in VASP 6.6.1, with our own scripts for the search, the relaxations and the size correction", "known_error": "As it's run here, 20 levels of single acceptors were 0.53 eV from measured ones on average, or 122% of their mean depth, and mostly too deep. We count that as a miss. It gave no value for 4 more, which may be the harder ones. The tests of the method as it's run here weren't blind: the calculation, and our rules for which values count, were refined after results on those cases had been seen, though nothing was fitted to them. Localised holes have come out over 1 eV too deep, which for Li in MgO is over 150% of the measured depth."}, "values": {"host_band_gap_eV": 6.4, "stable_charges": [2, 1, 0, -1], "further_charges_may_be_stable": true, "transition_levels": [{"charges": "+2/+1", "above_valence_band_eV": 0.77, "below_conduction_band_eV": 5.62}, {"charges": "+1/0", "above_valence_band_eV": 1.37, "below_conduction_band_eV": 5.03}, {"charges": "0/-1", "above_valence_band_eV": 1.98, "below_conduction_band_eV": 4.41}], "capture_of_a_carrier": {"charge_before": 0, "captures": "electron", "zero_phonon_line_eV": 4.41, "relaxation_energy_eV": 0.84, "mean_phonon_energy_meV": 74, "huang_rhys_factor": 11.4, "classical_barrier_to_nonradiative_capture_eV": 3.78, "emission_peak_if_radiative_eV": 3.57, "emission_width_at_300_K_eV": 0.62}}}}, "agreement": "The functionals r²SCAN, HSE06 and DD-RSH-CAM agree that this defect can turn negative (an acceptor level), but not on whether it can also turn positive (a donor level): in r²SCAN it is stable at a charge of 0 and −1; in HSE06 and DD-RSH-CAM at +2, +1, 0 and −1. A level counts here however deep it is, and needn't dope the crystal. In r²SCAN a state at a disputed charge isn't counted, so that difference may not be real. Further charges may be stable in each. Of the levels that can be compared, (+2/+1) differs most: HSE06 and DD-RSH-CAM put it 2% and 12% of the way up their gaps, and differ by 10% of the gap. These results aren't independent: the hybrids start from r²SCAN's structures and spins, or from each other's, and try no other charge, and r²SCAN takes HSE06's band edges.", "formation_energy_from_the_elements_in_mid_gap": {"about": "The guest comes from its element at 0 K, and any atom that it replaces returns to its own, so no compound limits their chemical potentials. The Fermi level is in the middle of HSE06's gap, and each method has its own lowest charge there. The elements have r²SCAN's structures and magnetic orders in each method, but for weak moments and moves worth under 0.05 eV, and any change that r²SCAN found in a larger supercell is added in each. Unless it's noted otherwise, the r²SCAN and rev-vdW-DF2 values are VASP's, shifted by our DFT code's difference from it on single points in r²SCAN. The HSE06 value comes from the same code and supercells as its levels, with no dispersion forces. The rev-vdW-DF2 value comes from single points in VASP on r²SCAN's structures and spins, at each charge within 0.5 eV of the lowest in r²SCAN. HSE06's and rev-vdW-DF2's formation energies haven't been checked against measurements.", "r²SCAN": {"program": "VASP, shifted towards our DFT code", "charge": -1, "energy_eV": 4.82}, "HSE06": {"program": "our DFT code", "charge": -1, "energy_eV": 4.8, "by_charge_with_fermi_level_at_valence_band_top_eV": {"+2": 5.5, "+1": 5.63, "0": 6.3, "−1": 7.59}}, "rev-vdW-DF2": {"program": "VASP, shifted towards our DFT code", "charge": -1, "energy_eV": 4.63}, "agreement": {"on_the_sign": "they agree", "spread_eV": 0.19, "spread_as_percent_of_the_mean_size": 4}}, "explaining_quantities": {"about": "These are for the first supercell, and the charges that came out stable, except those whose energy is only an estimate. Each functional relaxes from the last one's structure, and stops once it's predicted to gain under 8 meV more (16 in r²SCAN, after its first step), so distances may be a few hundredths of an Å off its own minimum, or still the last one's. One k-point can split bonds that should be equal, by as much as 6% for a soft centre in a narrow gap, and so a splitting of that size doesn't show a real distortion. A guest's move off its site may be false too. Orbitals are Kohn–Sham ones at the supercell's one k-point, which misses the band edges, and count from that functional's own valence-band top with no correction for the cell's charge, so they aren't transition levels. The nearest atoms needn't all be bonded.", "host_band_edges_on_r²SCAN's_structure_with_the_mean_potentials_aligned": {"r²SCAN": {"valence_band_top_eV": 0.0, "conduction_band_bottom_eV": 4.91}, "HSE06": {"valence_band_top_eV": -0.65, "conduction_band_bottom_eV": 4.95}}, "host_static_permittivity_in_r²SCAN_principal_values": [7.8, 7.8, 9.2], "r²SCAN": {"moments_and_shares": "within VASP's atomic spheres", "nearest_atoms_of_the_replaced_atom_Å": {"N": [1.89, 1.89, 1.89, 1.9]}, "by_charge": {"0": {"nearest_atoms_Å": {"N": [2.27, 2.28, 2.29, 2.35]}, "guest_off_its_site_Å": 0.16, "largest_move_of_a_host_atom_Å": 0.54, "percent_of_the_trapped_carrier_on_the_guest": 17}, "-1": {"nearest_atoms_Å": {"N": [2.3, 2.3, 2.31, 2.35]}, "guest_off_its_site_Å": 0.02, "largest_move_of_a_host_atom_Å": 0.47, "the_cell's_moment_μB": 0, "highest_filled_orbital": {"eV": 0.59, "percent_on_the_guest": 15}, "lowest_empty_orbital": {"eV": 5.73, "percent_on_the_guest": 3}}}}, "HSE06": {"moments_and_shares": "Hirshfeld's and Voronoi's, in our DFT code", "nearest_atoms_of_the_replaced_atom_Å": {"N": [1.89, 1.89, 1.89, 1.9]}, "by_charge": {"+2": {"nearest_atoms_Å": {"N": [2.28, 2.3, 2.31, 2.36]}, "guest_off_its_site_Å": 0.14, "largest_move_of_a_host_atom_Å": 0.49, "the_cell's_moment_μB": 3, "moment_on_the_guest_μB": 0.22, "highest_filled_orbital": {"eV": 0.07, "percent_on_the_guest": 6}, "lowest_empty_orbital": {"eV": 1.44, "percent_on_the_guest": 7}}, "+1": {"nearest_atoms_Å": {"N": [2.28, 2.29, 2.29, 2.34]}, "guest_off_its_site_Å": 0.16, "largest_move_of_a_host_atom_Å": 0.49, "the_cell's_moment_μB": 2, "moment_on_the_guest_μB": 0.16, "highest_filled_orbital": {"eV": 0.2, "percent_on_the_guest": 6}, "lowest_empty_orbital": {"eV": 1.63, "percent_on_the_guest": 8}}, "0": {"nearest_atoms_Å": {"N": [2.27, 2.28, 2.29, 2.34]}, "guest_off_its_site_Å": 0.14, "largest_move_of_a_host_atom_Å": 0.54, "the_cell's_moment_μB": 1, "moment_on_the_guest_μB": 0.08, "highest_filled_orbital": {"eV": 0.32, "percent_on_the_guest": 7}, "lowest_empty_orbital": {"eV": 1.91, "percent_on_the_guest": 8}}, "-1": {"nearest_atoms_Å": {"N": [2.28, 2.28, 2.28, 2.34]}, "guest_off_its_site_Å": 0.01, "largest_move_of_a_host_atom_Å": 0.45, "the_cell's_moment_μB": 0, "highest_filled_orbital": {"eV": 0.49, "percent_on_the_guest": 7}, "lowest_empty_orbital": {"eV": 6.46, "percent_on_the_guest": 2}}}}, "DD-RSH-CAM": {"moments_and_shares": "Hirshfeld's and Voronoi's, in our DFT code", "nearest_atoms_of_the_replaced_atom_Å": {"N": [1.89, 1.89, 1.89, 1.9]}, "by_charge": {"+2": {"nearest_atoms_Å": {"N": [2.26, 2.28, 2.3, 2.36]}, "guest_off_its_site_Å": 0.12, "largest_move_of_a_host_atom_Å": 0.47, "the_cell's_moment_μB": 3, "moment_on_the_guest_μB": 0.23, "highest_filled_orbital": {"eV": 0.05, "percent_on_the_guest": 6}, "lowest_empty_orbital": {"eV": 2.68, "percent_on_the_guest": 8}}, "+1": {"nearest_atoms_Å": {"N": [2.29, 2.29, 2.29, 2.34]}, "guest_off_its_site_Å": 0.16, "largest_move_of_a_host_atom_Å": 0.49, "the_cell's_moment_μB": 2, "moment_on_the_guest_μB": 0.16, "highest_filled_orbital": {"eV": 0.18, "percent_on_the_guest": 6}, "lowest_empty_orbital": {"eV": 2.97, "percent_on_the_guest": 9}}, "0": {"nearest_atoms_Å": {"N": [2.27, 2.27, 2.29, 2.35]}, "guest_off_its_site_Å": 0.15, "largest_move_of_a_host_atom_Å": 0.53, "the_cell's_moment_μB": 1, "moment_on_the_guest_μB": 0.08, "highest_filled_orbital": {"eV": 0.31, "percent_on_the_guest": 7}, "lowest_empty_orbital": {"eV": 3.25, "percent_on_the_guest": 9}}, "-1": {"nearest_atoms_Å": {"N": [2.28, 2.28, 2.28, 2.35]}, "guest_off_its_site_Å": 0.01, "largest_move_of_a_host_atom_Å": 0.45, "the_cell's_moment_μB": 0, "highest_filled_orbital": {"eV": 0.46, "percent_on_the_guest": 7}, "lowest_empty_orbital": {"eV": 7.35, "percent_on_the_guest": 2}}}}}, "structure": {"host": {"relaxed_in": "r²SCAN", "relaxed_by": "our DFT code", "cell": {"a": 3.107, "c": 4.979}, "sites": [["Al", "2b", "1/3", "2/3", 0], ["N", "2b", "1/3", "2/3", 0.3816]], "starting_structure": "a measured one from the Crystallography Open Database"}, "defect_in_r²SCAN": {"supercell_vectors_Å": [[7.768, 2.691, -4.979], [-1.554, 8.072, -4.979], [7.768, 2.691, 4.979]], "the_16_nearest_atoms_from_the_guest_by_charge_Å": {"0": [["N", -1.86, -1.08, -0.72], ["N", 0.13, 2.19, -0.65], ["N", 1.97, -0.98, -0.65], ["N", 0.13, 0.07, 2.34], ["N", 0.12, 0.07, -2.97], ["Al", -1.47, -2.74, 0.07], ["Al", -1.49, -0.86, -2.6], ["Al", -3.12, 0.08, 0.07], ["Al", -1.44, -0.83, 2.66], ["Al", 0.13, 1.93, -2.48], ["Al", 1.75, -0.86, -2.48], ["Al", -1.42, 2.84, 0.04], ["Al", 1.76, -2.65, 0.04], ["Al", 0.13, 1.88, 2.62], ["Al", 1.71, -0.84, 2.63], ["Al", 1.69, 2.81, 0.04]], "-1": [["N", -1.89, -1.07, -0.74], ["N", -0.02, 2.17, -0.74], ["N", 1.89, -1.09, -0.75], ["N", -0.01, 0.0, 2.35], ["N", -0.01, 0.0, -3.05], ["Al", -0.01, 1.86, -2.55], ["Al", -1.62, -0.92, -2.55], ["Al", -1.62, -2.72, -0.03], ["Al", 1.57, -0.91, 2.59], ["Al", 1.61, -0.93, -2.56], ["Al", 1.55, 2.76, -0.03], ["Al", -1.59, -0.9, 2.58], ["Al", -0.01, 1.82, 2.59], ["Al", 3.18, -0.03, -0.03], ["Al", 1.62, -2.73, -0.03], ["Al", -3.19, -0.03, -0.03]]}}}, "notes": {"on all the methods": ["Charges from +3 to −1 were calculated, in a supercell of 64 atoms whose images lie 9.6 Å apart. There, at one mean-value k-point, away from Γ, VASP relaxed 48 defect structures with PBEsol, and then, with r²SCAN, the best at each charge that the defect held. A relaxation stops, often at its first step in the second functional, once it is predicted to gain under 4 meV more in the first or 8 meV in the second (16 after its first step), and that gain is counted. One that runs out of steps may have up to 50 meV left. The size correction (after Kumagai and Oba) uses a static permittivity of 7.8 to 9.2 by axis. Of the structures in PBEsol, 24 began from random distortions, at charges of +2, +1, 0 and −1. Where PBEsol left other forms near the best there, the lowest few were relaxed in r²SCAN too. Last, two in PBEsol began from the best structure of a nearby charge. That stage found no clearly lower state that is counted.", "Only the nearest neighbours are listed, so longer bonds may be left out.", "Every value leaves out spin–orbit coupling, which in r²SCAN hardly changes the host's gap.", "The host was relaxed with its symmetry kept. On a coarser k-mesh that both codes took, VASP's gap with the supercell's PAW files differs from our DFT code's in HSE06 by −0.013 eV (−0.2%), and in DD-RSH-CAM by −0.056 eV (−0.9%). The conduction-band bottom is set by our DFT code's gap, so depths below it from VASP's cells would change by as much against VASP's own.", "DD-RSH-CAM's share of exact exchange comes from the electronic permittivity in r²SCAN, and wasn't made self-consistent. Fitted to the screening in the random-phase approximation on r²SCAN's bands, its inverse range is 1.43 Å⁻¹.", "The search can still miss a lower structure. In 91 settled defects of a random sample, twelve further random starting structures at each charge that they held lowered the least energy at some Fermi level by over 0.1 eV in 11, in r²SCAN's first supercell. The median of those falls was 0.4 eV (17% of the gap), and the largest 1.9 eV. Counting unstable charges too, 27 of 424 states fell by over 0.1 eV. This record's values include no such further random structures.", "To scale any error here, 0.1 eV is 1.8% of this crystal's gap in HSE06. The tests and other runs of ours that the methods' notes cite mostly used earlier builds of the programs."], "on r²SCAN": ["Aligned by the mean electrostatic potential, HSE06's valence-band top lies 0.65 eV below r²SCAN's, and its conduction-band bottom 0.04 eV above r²SCAN's, whose gap is 4.91 eV with the supercell's settings. Unless it is said below, a deep level stays put while those edges move, so its depth changes by that edge's shift.", "With r²SCAN, VASP also relaxed the states that are stable or nearly so in a larger supercell, of 156 atoms whose images lie 12.3 Å apart, and corrected them likewise. That changed their energies by +0.02 eV at 0, −0.04 eV at 0 with the hole trapped and −0.05 eV at −1. The results include those changes, while the structures and the relaxation that follows a capture are the first cell's. Any other charge takes the change of the nearest one that was repeated without a trapped carrier. Counting from the valence-band top, the first cell alone gave (0/−1) at 1.69 eV.", "At the level (0/−1) the hole is localised on a single N (one with 3 Al and 1 Sr neighbours). Its energy is taken from the orbital that it empties, in the distorted cell with that orbital filled, since r²SCAN would spread it out, and moves with the valence-band top from r²SCAN to HSE06. It isn't known whether the defect can turn positive, since no starting structure put a second hole into the first one's distortion.", "At a charge of −1, it has 4 N at 2.30 to 2.35 Å, where Al had 4 N at 1.89 Å. At a charge of 0 the defect has the localised hole. 60% of its orbital is on one N, with 17% on one Sr nearby. The N's 3 bonds to Al, of 1.82 Å, lengthen by between 0.07 and 0.10 Å, and its bond to Sr, of 2.30 Å, shortens by 0.03 Å.", "At a charge of 0 the defect can capture an electron from the conduction-band bottom, which frees 3.92 eV. The atoms then move, by 1.9 amu^½ Å in mass-weighted distance, and give 0.76 eV to phonons, so the emission peaks at 3.15 eV. Of that relaxation, 0.27 eV is the correction for the cell's size, mostly for the ions' polarisation beyond it. The motion and its forces are only those within the cell. By the forces that set off that motion, the phonons' mean energy is 73 meV, and so the Huang–Rhys factor is 10. That makes the band 0.56 eV wide at half its height in the cold, and 0.59 eV at 300 K. The two states' parabolas cross 3.3 eV up, which is the classical barrier to capture without light. Any error in HSE06's gap passes into these energies. Stiff modes rule the phonons' mean energy, so the Huang–Rhys factor is a lower bound. In our tests of an earlier version of this method in GaN, emission peaks were 0.15 to 0.9 eV too low, or 4 to 26% of its gap.", "At a charge of +3 and +1 at least one starting structure didn't settle, or moved atoms too far out for this cell, and is left out. At a charge of +1, r²SCAN's own state would be stable. It is left out, since this method can't put a further hole's energy on the same footing as the trapped first one's, so the defect may well turn positive.", "These further numbers aren't settled. States at a charge of +2 and +1 aren't counted, since this method can't put a further, loosely held hole on the same footing as the trapped first one. If they are counted, then by r²SCAN's own states, at +3, +2, +1, 0 and −1, without the trapped one, (+2/+1) lies 0.39 eV above the valence-band top, and (+1/0) lies 0.95 eV above the valence-band top.", "N₂ is taken as no richer than at 1000 K and 1 bar, and all else is at 0 K.", "The supercell's shape and volume were held, and the strain around this Sr reaches its images, so the formation energies may be too high or too low.", "HSE06 often makes so wide a gap too narrow, by a few tenths of an eV or, in the widest, by over 2 eV, so levels may lie further from one edge or both than is given, and one just inside the true gap may be missed. The edges' error also passes into the formation energies of charged states, and of those with a shallow or localised carrier.", "The chemical potentials rest on energies at 0 K in r²SCAN, by our DFT code, of the elements, the host and any competing phases, each relaxed within its symmetry and searched for lower magnetic states in small cells. Those phases were picked from lists of known and predicted crystals by earlier calculations and learned potentials' estimates, so one may have been missed. Unmeasured cells that seem to be only the host with a little of the guest weren't counted.", "The potentials depend on a compound of which our lists have no measured structure. If it isn't really so stable, the defect would usually cost less."], "on HSE06": ["Our DFT code then relaxed the perfect cell and six of the defect's structures in HSE06, on the same lattice. The perfect cell's atoms hardly moved. The valence-band top and the gap of 5.60 eV are HSE06's by our DFT code for the crystal's own cell, whose atoms were relaxed likewise, but on a k-mesh and with its symmetry kept. That hardly changed the gap.", "At each structure's end our DFT code searched for a lower electronic state, with the net spin free. The atoms were held in that search, so it can miss a state that is lower only once they have moved. For the states that count it found none more than 0.03 eV lower.", "With r²SCAN, VASP also relaxed the states that are stable or nearly so in a larger supercell, of 156 atoms whose images lie 12.3 Å apart, and corrected them likewise. That changed their energies by −0.04 eV at 0 and −0.05 eV at −1. HSE06 wasn't run in that cell, and its energies at those charges are given the same changes. Any other charge takes the change of the nearest one that was repeated without a trapped carrier. Where its own hole is spread and not trapped, that state takes the change of the one without it.", "As the Fermi level rises through the gap, the defect's charge goes from +2 to +1, then 0, then −1. (+2/+1) lies 0.13 eV above the valence-band top and 5.47 eV below the conduction-band bottom. (+1/0) lies 0.68 eV above the valence-band top and 4.92 eV below the conduction-band bottom. (0/−1) lies 1.29 eV above the valence-band top and 4.30 eV below the conduction-band bottom.", "Counting from the valence-band top, the study from r²SCAN's energies, in the same gap, has (0/−1) at 1.68 eV. That study's energy at a charge of 0 isn't plain r²SCAN's, whose self-interaction tends to spread a carrier. The trapped hole's energy is taken from its orbital, as calculated in the same structure without that carrier.", "At a charge of −1, it has 4 N at 2.28 to 2.34 Å, where Al had 4 N at 1.89 Å. At a charge of 0, with one unpaired electron and 65% of the atoms' spin on one N, it has 4 N at 2.27 to 2.34 Å, where Al had 4 N at 1.89 Å. At a charge of +1, with two unpaired electrons and 66% of the atoms' spin on two N, it has 4 N at 2.28 to 2.34 Å, where Al had 4 N at 1.89 Å. At a charge of +2, with three unpaired electrons and 65% of the atoms' spin on three N, it has 4 N at 2.28 to 2.36 Å, where Al had 4 N at 1.89 Å.", "The defect's own relaxation in HSE06 gained 0.08 eV at +3, 0.17 eV at +2, 0.06 eV at +1, 0.01 eV at 0 and 0.00 eV at −1. With self-interaction taken out, the study in r²SCAN traps a hole 1.68 eV from the valence-band top, at a charge of 0. Methods can differ by half an eV or more on such a carrier, even on one structure.", "At a charge of 0 the defect can capture an electron from the conduction-band bottom, which frees 4.30 eV. The atoms then move, by 1.9 amu^½ Å in mass-weighted distance, and give 0.82 eV to phonons, so the emission peaks at 3.48 eV. Of that relaxation, 0.22 eV is the correction for the cell's size, mostly for the ions' polarisation beyond it. The motion and its forces are only those within the cell. By the forces that set off that motion, the phonons' mean energy is 74 meV, and so the Huang–Rhys factor is 11. That makes the band 0.58 eV wide at half its height in the cold, and 0.62 eV at 300 K. The two states' parabolas cross 3.7 eV up, which is the classical barrier to capture without light. Any error in HSE06's gap passes into these energies. Stiff modes rule the phonons' mean energy, so the Huang–Rhys factor is a lower bound. This hybrid's light, as it's calculated here, wasn't checked against measurement.", "At a charge of +3 and +1 at least one starting structure didn't settle, or moved atoms too far out for this cell, and is left out. That near the valence-band top, and at so high a charge, (+2/+1) may not lie in the gap at all, given the error of the correction for the cell's size.", "No starting structure put a second hole into the first one's distortion, so a state with two may lie lower than any here, which would deepen its level or add one.", "HSE06 often makes so wide a gap too narrow, by a few tenths of an eV or, in the widest, by over 2 eV, so levels may lie further from one edge or both than is given, and one just inside the true gap may be missed.", "The search can miss holes that are trapped on separate anions, and the hybrid was given a further start for them only where its notes say so, on one choice of atoms. So a state with several holes may lie lower than any here, by some tenths of an eV or more, which would move or add levels on the valence band's side."], "on DD-RSH-CAM": ["Our DFT code then relaxed the perfect cell and six of the defect's structures in DD-RSH-CAM, on the same lattice. The perfect cell's atoms hardly moved. The valence-band top and the gap of 6.40 eV are DD-RSH-CAM's by our DFT code for the crystal's own cell, whose atoms were relaxed likewise, but on a k-mesh and with its symmetry kept. That hardly changed the gap. DD-RSH-CAM's share of exact exchange falls from 100% at short range to 24% at long range, which is the inverse of the crystal's electronic permittivity, and is half way between at 0.3 Å.", "At each structure's end our DFT code searched for a lower electronic state, with the net spin free. The atoms were held in that search, so it can miss a state that is lower only once they have moved. For the states that count it found none more than 0.03 eV lower.", "With r²SCAN, VASP also relaxed the states that are stable or nearly so in a larger supercell, of 156 atoms whose images lie 12.3 Å apart, and corrected them likewise. That changed their energies by −0.04 eV at 0 and −0.05 eV at −1. DD-RSH-CAM wasn't run in that cell, and its energies at those charges are given the same changes. Any other charge takes the change of the nearest one that was repeated without a trapped carrier. Where its own hole is spread and not trapped, that state takes the change of the one without it.", "As the Fermi level rises through the gap, the defect's charge goes from +2 to +1, then 0, then −1. (+2/+1) lies 0.77 eV above the valence-band top and 5.62 eV below the conduction-band bottom. (+1/0) lies 1.37 eV above the valence-band top and 5.03 eV below the conduction-band bottom. (0/−1) lies 1.98 eV above the valence-band top and 4.41 eV below the conduction-band bottom.", "Counting from the valence-band top, the study from r²SCAN's energies, in HSE06's gap of 5.6 eV, has (0/−1) at 1.68 eV. That puts (0/−1) 3.92 eV below HSE06's conduction-band bottom. That study's energy at a charge of 0 isn't plain r²SCAN's, whose self-interaction tends to spread a carrier. The trapped hole's energy is taken from its orbital, as calculated in the same structure without that carrier.", "At a charge of −1, it has 4 N at 2.28 to 2.35 Å, where Al had 4 N at 1.89 Å. At a charge of 0, with one unpaired electron and 69% of the atoms' spin on one N, it has 4 N at 2.27 to 2.35 Å, where Al had 4 N at 1.89 Å. At a charge of +1, with two unpaired electrons and 70% of the atoms' spin on two N, it has 4 N at 2.29 to 2.34 Å, where Al had 4 N at 1.89 Å. At a charge of +2, with three unpaired electrons and 69% of the atoms' spin on three N, it has 4 N at 2.26 to 2.36 Å, where Al had 4 N at 1.89 Å.", "The defect's own relaxation in DD-RSH-CAM gained 0.14 eV at +3, 0.33 eV at +2, 0.09 eV at +1, 0.30 eV at 0 and 0.00 eV at −1. With self-interaction taken out, the study in r²SCAN traps a hole 1.68 eV from the valence-band top, at a charge of 0. Methods can differ by half an eV or more on such a carrier, even on one structure.", "At a charge of 0 the defect can capture an electron from the conduction-band bottom, which frees 4.41 eV. The atoms then move, by 1.9 amu^½ Å in mass-weighted distance, and give 0.84 eV to phonons, so the emission peaks at 3.57 eV. Of that relaxation, 0.23 eV is the correction for the cell's size, mostly for the ions' polarisation beyond it. The motion and its forces are only those within the cell. By the forces that set off that motion, the phonons' mean energy is 74 meV, and so the Huang–Rhys factor is 11. That makes the band 0.59 eV wide at half its height in the cold, and 0.62 eV at 300 K. The two states' parabolas cross 3.8 eV up, which is the classical barrier to capture without light. Any error in DD-RSH-CAM's gap passes into these energies. Stiff modes rule the phonons' mean energy, so the Huang–Rhys factor is a lower bound. This hybrid's light, as it's calculated here, wasn't checked against measurement.", "At a charge of +3 and +1 at least one starting structure didn't settle, or moved atoms too far out for this cell, and is left out.", "No starting structure put a second hole into the first one's distortion, so a state with two may lie lower than any here, which would deepen its level or add one.", "The search can miss holes that are trapped on separate anions, and the hybrid was given a further start for them only where its notes say so, on one choice of atoms. So a state with several holes may lie lower than any here, by some tenths of an eV or more, which would move or add levels on the valence band's side."]}, "run_times": ["HSE06 single point, with a search for lower states, in our DFT code (64 atoms): 76 s on 8 vCPUs (AMD EPYC).", "HSE06 relaxation, with a search for lower states, in our DFT code, 7 runs (64 atoms): 37 to 691 s each on 8 vCPUs (AMD EPYC, Intel Xeon).", "HSE06 band edges of the host in our DFT code, 2 runs (4 atoms): 5 to 7 s each on 16 vCPUs (AMD EPYC, Intel Xeon).", "HSE06 relaxation of the host's own cell in our DFT code (4 atoms): 16 s on 8 vCPUs (Intel Xeon).", "DD-RSH-CAM single point, with a search for lower states, in our DFT code (64 atoms): 127 s on 8 vCPUs (AMD EPYC).", "DD-RSH-CAM relaxation, with a search for lower states, in our DFT code, 7 runs (64 atoms): 60 to 942 s each on 8 vCPUs (AMD EPYC, Intel Xeon).", "DD-RSH-CAM band edges of the host in our DFT code (4 atoms): 6 s on 16 vCPUs (AMD EPYC).", "DD-RSH-CAM relaxation of the host's own cell in our DFT code (4 atoms): 20 s on 8 vCPUs (Intel Xeon).", "HSE06 single point, with a search for lower states, in our DFT code (64 atoms): 8 s on one H200.", "DD-RSH-CAM single point, with a search for lower states, in our DFT code (64 atoms): 9 s on one H200.", "HSE06 single point of a reference in our DFT code, 2 runs (1 atoms): 12 to 29 s each on 8 vCPUs (AMD EPYC).", "r²SCAN single point, with a search for lower states, in our DFT code, 3 runs (64 atoms): 21 to 41 s each on 8 vCPUs (AMD EPYC).", "r²SCAN single point of a reference in our DFT code, 2 runs (1 atoms): 3 to 7 s each on 8 vCPUs (AMD EPYC)."]}